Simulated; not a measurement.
{"step": "C• + H₂ → C–H + H", "site": "a dangling bond on C, backed by three Si", "place": "0.8 Å into the 4H-SiC from interface 2, the C face, (000-1), of 4H-SiC under SiO₂", "stack": "SiO₂ on the polar faces of 4H-SiC (model 4)", "series": ["the step X• + H₂ → X–H + H (X is the site's own atom), at the dangling bonds in a stack of SiO₂ on the polar faces of 4H-SiC (model 4)"], "model": "The clean cell has 280 atoms and is 11.1 × 11.1 Å in the plane. It repeats 15 Å of 4H-SiC and 11 Å of amorphous SiO₂, with no vacuum. In the plane the 4H-SiC has r²SCAN's lattice constant (a = 3.078 Å). The film is one small, fully bonded network of about 2.3 g/cm³, which stands in for the glass. Interface 1 has 11 Si–O bonds to the film, with one C adatom on a hollow between three Si (the H3 site) and one C atom on a Si site of the top plane. Interface 2 has six C–Si and three C–O bonds to the film. The cell is one of 48 networks that were annealed by switching bonds under a model of springs, with eight H atoms on chosen sorts of site. The learned potential PET-MAD relaxed the lowest, and r²SCAN chose among eight for a low energy, a clean gap, a small field in the channel and a usual density. The cell was aged until 47 anneals and pushes with PET-MAD proposed nothing that r²SCAN put 0.01 eV lower. r²SCAN then relaxed its atoms and its period. A real interface has many local structures, and this is only one.", "method": "Plane-wave PAW DFT in our DFT code, with waves that fade out about a cutoff of 510 eV and end at 561, the one k-point (¼, ¼, ¼) and 0.01 eV of Gaussian smearing. A model of springs sketched routes for this step, with its possible partners and the sides from which they meet. PET-MAD and another learned potential followed those, and proposed 3 routes. The meta-GGA r²SCAN took a single point at each one's top, and relaxed the ends of the lowest 2, with all atoms free in a fixed lattice. It ran a climbing-image nudged elastic band of five inner images on 2 of them, and the one with about the lowest top is given, with a preference for the named bonds and for low ends. The screened hybrid HSE06 then relaxed that route's ends and band again. The values in the double range-separated hybrid HISS and the long-range corrected hybrid LC-ωPBE are single points on HSE06's structures. The values in r²SCAN+rVV10 and the GGA RPBE are single points on r²SCAN's structures. The periodic images of each stage's fitted dipole are removed by this study's own model of layered dielectrics. Every functional's start, top and end were solved with a search for lower electronic states. This is one step at one site of one model, and another mechanism can be lower. The energies have no vibrations, tunnelling or temperature.", "known_errors": "Against 10 measured activation energies of H₂'s reaction with dangling bonds and of the H's loss, with zero-point terms, HSE06 was 0.35 eV off on average (16% of their size). That missed our marks, but beat predicting no change between like cases. The others' mean misses were: HISS 0.36 eV (17%), r²SCAN 0.39 eV (18%). At the Si and Ge of a channel, its barriers counted from H₂ in the gas were on average 0.33 eV too low (21%), and its energies to free an H atom 0.48 eV too high (18%). Some of the measured barriers count from H₂ dissolved in the oxide, which could move that first error by 0.1 eV (6%) either way. Those are all in Si, SiGe, SiC or SiO₂, and no other material's, passivant's or step's energy was checked. In 162 cases drawn at random, a wider search from another seed found a top over 0.1 eV lower in r²SCAN for 11, by up to 1.05 eV (65% of its barrier). In 124 cases, VASP's r²SCAN barrier on the same structures differed by 0.01 eV on average (0.9%). A site alone was relaxed once from the clean stack's structure, with no search for lower forms. ", "conventions": "The reaction energy is the end's less the start's. Each is this route's own local minimum, with the reactants or the products side by side, and their lowest form can lie well under it. Atoms keep their numbers in the clean stack, but for added ones and the site's own H, which follow those, and z runs across the layers. Each near atom is given in one periodic image, so a bond may cross the cell's edge. An IAO charge is an atom's charge in our DFT code's intrinsic atomic orbitals.", "bonds_in_HSE06": {"broken": ["H281–H282"], "formed": ["C5–H281"]}, "barrier_eV": {"HSE06": 0.57, "HISS": 0.68, "LC-ωPBE": 0.64, "r²SCAN": 0.61, "r²SCAN+rVV10": 0.61, "RPBE": 0.59}, "reverse_barrier_eV": {"HSE06": 0.59, "HISS": 0.71, "LC-ωPBE": 0.76, "r²SCAN": 0.54, "r²SCAN+rVV10": 0.56, "RPBE": 0.43}, "reaction_energy_eV": {"HSE06": -0.02, "HISS": -0.03, "LC-ωPBE": -0.12, "r²SCAN": 0.06, "r²SCAN+rVV10": 0.05, "RPBE": 0.15}, "eV over the neutral dangling bond alone and H₂ in the gas": {"start": {"HSE06": 0.33, "HISS": 0.27, "LC-ωPBE": 0.34, "r²SCAN": 0.27, "r²SCAN+rVV10": 0.16, "RPBE": 0.63}, "top": {"HSE06": 0.9, "HISS": 0.95, "LC-ωPBE": 0.98, "r²SCAN": 0.87, "r²SCAN+rVV10": 0.76, "RPBE": 1.22}, "end": {"HSE06": 0.3, "HISS": 0.24, "LC-ωPBE": 0.23, "r²SCAN": 0.33, "r²SCAN+rVV10": 0.2, "RPBE": 0.78}}, "eV over the neutral passivated site alone and a free H atom": {"start": {"HSE06": 0.21, "HISS": 0.19, "LC-ωPBE": 0.3, "r²SCAN": -0.05, "r²SCAN+rVV10": -0.12, "RPBE": 0.19}, "top": {"HSE06": 0.78, "HISS": 0.87, "LC-ωPBE": 0.94, "r²SCAN": 0.55, "r²SCAN+rVV10": 0.48, "RPBE": 0.78}, "end": {"HSE06": 0.18, "HISS": 0.16, "LC-ωPBE": 0.18, "r²SCAN": 0.01, "r²SCAN+rVV10": -0.08, "RPBE": 0.34}}, "reaction_energy_between_the_separated_parts_eV": {"HSE06": 0.12, "HISS": 0.08, "LC-ωPBE": 0.04, "r²SCAN": 0.32, "r²SCAN+rVV10": 0.28, "RPBE": 0.44}, "agreement_of_the_functionals": {"spread_of_the_barrier": "0.11 eV, or 19% of HSE06's barrier", "all_give_the_reaction_energy_one_sign": false}, "paths": {"HSE06": {"distance_along_it_angstrom": [0.0, 0.69, 1.5, 2.15, 2.85, 3.66, 4.44], "uncorrected_energy_eV": [0.0, 0.05, 0.17, 0.31, 0.57, 0.08, -0.02], "lengths_angstrom": {"C5–H281": [3.59, 3.01, 2.38, 1.97, 1.35, 1.09, 1.09], "H281–H282": [0.74, 0.74, 0.74, 0.75, 0.91, 1.93, 2.61]}}, "r²SCAN": {"distance_along_it_angstrom": [0.0, 0.77, 1.43, 2.14, 2.87, 3.67, 4.44], "uncorrected_energy_eV": [0.0, 0.07, 0.19, 0.33, 0.61, 0.17, 0.06], "lengths_angstrom": {"C5–H281": [3.58, 2.95, 2.4, 1.99, 1.34, 1.09, 1.09], "H281–H282": [0.74, 0.74, 0.74, 0.75, 0.93, 1.93, 2.61]}}}, "hydrogen's_vibrations_in_r²SCAN": {"moving_atoms_with_all_others_held": ["H281", "H282"], "harmonic_modes_per_cm": {"start": [335, 429, 471, 501, 540, 4431], "top": ["1097i", 332, 658, 968, 1108, 1593], "end": [324, 342, 432, 888, 890, 2999], "H₂ in the gas": [4437]}, "zero_point_energy_to_add_eV": {"barrier": {"H": -0.127, "D": -0.09}, "top_over_H₂_in_the_gas": {"H": 0.01, "D": 0.01}, "reverse_barrier": {"H": -0.075, "D": -0.053}, "reaction_energy": {"H": -0.051, "D": -0.036}}}, "rates": {"about": "Estimates as (kT/h) exp(−barrier/kT), with any zero-point term above, and with no entropy or tunnelling. They are for atoms that already lie as at that end, so the supply of a reactant isn't in them. A barrier under 0.15 eV has none, nor has a path with no top between its ends, or an end that is held or that lies over a dip. The isotope ratio is from the harmonic partition functions of the modes above. An error of 0.1 eV is a factor of 18 at 125 °C, and of 6 at 400 °C.", "forward at 125 °C": {"log10_per_second": {"HSE06": 7.3, "HISS": 5.9, "LC-ωPBE": 6.4, "r²SCAN": 6.8, "r²SCAN+rVV10": 6.8, "RPBE": 7.1}, "spread_in_decades": 1.4, "rate_over_that_with_D_for_every_moving_H": 4.3}, "forward at 400 °C": {"log10_per_second": {"HSE06": 9.8, "HISS": 9.0, "LC-ωPBE": 9.3, "r²SCAN": 9.5, "r²SCAN+rVV10": 9.5, "RPBE": 9.7}, "spread_in_decades": 0.8, "rate_over_that_with_D_for_every_moving_H": 2.8}, "reverse at 125 °C": {"log10_per_second": {"HSE06": 6.4, "HISS": 4.9, "LC-ωPBE": 4.2, "r²SCAN": 7.0, "r²SCAN+rVV10": 6.8, "RPBE": 8.4}, "spread_in_decades": 4.2, "rate_over_that_with_D_for_every_moving_H": 2.5}, "reverse at 400 °C": {"log10_per_second": {"HSE06": 9.3, "HISS": 8.4, "LC-ωPBE": 8.0, "r²SCAN": 9.7, "r²SCAN+rVV10": 9.5, "RPBE": 10.5}, "spread_in_decades": 2.5, "rate_over_that_with_D_for_every_moving_H": 2.0}}, "electrons_in_HSE06": {"gap of 4H-SiC, eV": 3.13, "start": {"iao_charges": {"H281": 0.0, "H282": -0.01, "C5": -0.82}, "hirshfeld_spins": {"C5": 0.6}, "localised orbitals over the valence edge of 4H-SiC": [{"eV": 2.21, "spin": "down", "filling": 0.0, "largest_shares": {"C5": 0.54}}]}, "top": {"iao_charges": {"H281": 0.1, "H282": 0.02, "C5": -0.92}, "hirshfeld_spins": {"C5": 0.33, "H282": 0.3, "H281": 0.07}, "localised orbitals over the valence edge of 4H-SiC": [{"eV": 0.16, "spin": "up", "filling": 1.0, "largest_shares": {"C5": 0.29, "H282": 0.26, "H281": 0.09, "C36": 0.05}}, {"eV": 2.81, "spin": "down", "filling": 0.0, "largest_shares": {"H282": 0.29, "C5": 0.27, "H281": 0.09}}]}, "end": {"iao_charges": {"H281": 0.21, "H282": 0.01, "C5": -1.0}, "hirshfeld_spins": {"H282": 0.73}, "localised orbitals over the valence edge of 4H-SiC": [{"eV": 4.39, "spin": "down", "filling": 0.0, "largest_shares": {"H282": 0.25}}]}}, "ends_in_HSE06": {"start": [{"atom": "H281", "bonds_angstrom": {"H282": 0.741}}, {"atom": "H282", "bonds_angstrom": {"H281": 0.741}}, {"atom": "C5", "bonds_angstrom": {"Si21": 1.836, "Si23": 1.84, "Si18": 1.844}, "bond_angles_degrees": [114.8, 115.2, 115.6]}], "end": [{"atom": "H281", "bonds_angstrom": {"C5": 1.091}}, {"atom": "H282", "bonds_angstrom": {}}, {"atom": "C5", "bonds_angstrom": {"H281": 1.091, "Si23": 1.859, "Si21": 1.859, "Si18": 1.87}, "bond_angles_degrees": [106.6, 107.3, 108.8, 111.2, 111.3, 111.4]}]}, "near_atoms_in_HSE06_angstrom": {"start": {"H282": [1.2, 0.34, -0.55], "H281": [0.88, 0.95, -0.82], "C5": [-1.11, -0.05, 1.99], "O239": [-1.3, 0.86, -1.48], "O275": [1.95, -1.3, 0.49], "O221": [-0.08, -1.58, -1.83], "Si211": [-1.43, -0.72, -1.82], "H185": [0.97, 2.2, 0.82], "Si23": [0.61, 0.43, 2.41], "O228": [-2.32, -1.17, -0.58], "C8": [1.88, -0.87, 1.88], "C11": [1.02, 2.17, 1.91], "Si18": [-1.58, -1.78, 2.44], "Si21": [-2.38, 1.23, 2.36], "C4": [-0.28, -3.01, 1.91], "O257": [2.85, 2.32, -1.43], "O258": [2.74, 0.07, -2.94], "O242": [0.81, 3.93, -0.79], "Si197": [3.67, 1.02, -2.03], "C38": [0.62, 0.44, 4.33], "C33": [-1.56, -1.77, 4.34], "C36": [-2.39, 1.22, 4.29], "Si50": [-1.11, -0.03, 4.92]}, "top, those over 0.1 Å from the start": {"H282": [0.0, 0.0, 0.0], "H281": [-0.62, -0.03, 0.67], "O239": [-1.29, 0.87, -1.59]}, "end, those over 0.1 Å from the start": {"H282": [1.04, 0.66, -0.61], "H281": [-1.07, -0.03, 0.77], "C5": [-1.1, -0.04, 1.86], "O228": [-2.35, -1.21, -0.67]}}, "other_routes_in_r²SCAN": ["It came to the given one's energies again."], "run_times": ["r²SCAN relaxation in our DFT code (280 atoms): 35 s on 16 vCPUs (AMD EPYC).", "r²SCAN single point with a search for lower states in our DFT code (280 atoms): 129 s on 16 vCPUs (AMD EPYC).", "sketches of the reaction's routes from a model of springs: 3 s on 2 vCPUs (Intel Xeon).", "searches for saddles and their ends with a learned potential, and not DFT (281 atoms): 30 s on one shared H100.", "r²SCAN single point in our DFT code, 3 runs (281 atoms): 83 to 176 s each on 16 vCPUs (AMD EPYC, AMD EPYC 9755, Intel Xeon).", "r²SCAN relaxation of a reaction's end in our DFT code, 4 runs (281 atoms): 101 to 326 s each on 16 vCPUs (AMD EPYC 9755, Intel Xeon).", "search of the reaction's routes with the learned potential PET-MAD (281 atoms): 1,135 s on 16 vCPUs (AMD EPYC).", "r²SCAN elastic band in our DFT code, 2 runs (281 atoms): 3,054 to 3,860 s each on 16 vCPUs (Intel Xeon).", "r²SCAN single point with a search for lower states in our DFT code, 4 runs (279 to 281 atoms): 13 to 17 s each on one H100.", "r²SCAN relaxation of a reaction's end in our DFT code (279 atoms): 11 s on one H100.", "HSE06 relaxation in our DFT code (280 atoms): 266 s on 16 vCPUs (AMD EPYC).", "HSE06 single point with a search for lower states in our DFT code (280 atoms): 32 s on one H200.", "HSE06 relaxation of a reaction's end in our DFT code, 3 runs (279 to 281 atoms): 20 to 25 s each on one H100.", "HSE06 elastic band in our DFT code (281 atoms): 151 s on one H100.", "HSE06 single point with a search for lower states in our DFT code, 4 runs (279 to 281 atoms): 30 to 44 s each on one H100.", "HISS single point with a search for lower states in our DFT code, 4 runs (279 to 281 atoms): 44 to 81 s each on one H100.", "HISS single point with a search for lower states in our DFT code (280 atoms): 51 s on one H200.", "RPBE single point with a search for lower states in our DFT code, 4 runs (279 to 281 atoms): 11 to 16 s each on one H100.", "RPBE single point with a search for lower states in our DFT code (280 atoms): 58 s on 16 vCPUs (AMD EPYC).", "r²SCAN+rVV10 single point with a search for lower states in our DFT code, 4 runs (279 to 281 atoms): 12 to 19 s each on one H100.", "r²SCAN+rVV10 single point with a search for lower states in our DFT code (280 atoms): 80 s on 16 vCPUs (AMD EPYC).", "LC-ωPBE single point with a search for lower states in our DFT code, 4 runs (279 to 281 atoms): 61 to 72 s each on one H100.", "LC-ωPBE single point with a search for lower states in our DFT code (280 atoms): 71 s on one H200.", "r²SCAN displacements of hydrogen in our DFT code, 3 runs (281 atoms): 445 to 2,173 s each on 16 vCPUs (AMD EPYC, Intel Xeon)."]}